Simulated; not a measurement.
{"formula": "TiNb2AlB8", "space_group": "P6/mmm", "property": "orbital make-up of the electronic states", "method": {"name": "r²SCAN, with Löwdin's projections of the states", "program": "our DFT code", "known_error": "In our tests on 61 crystals, our DFT code and VASP agreed within 0.05 eV on a centre and 1 point on a share nine times in ten, but another choice of orbitals often changes a share by 10 to 60% of itself, and typically moves a centre by 0.1 eV, or by 0.3 for an early metal's d and 0.7 for a metal's p."}, "notes": ["Our DFT code projects the states on free atoms' orbitals, made orthogonal by Löwdin's method, and our own script averages over energy, so counts and shares are approximate.", "A shell's centre is the mean energy of the middle 80% of its filled states, over all its element's atoms, and its marks are the means around their 10% and 90% points. Its count includes its share of the bonds, so a formally empty shell has one too.", "Energies are from the Fermi level, and states are counted down to −17 eV. A shell may have gaps between its marks, so its centre is a mean and needn't be a level. Weight in a distant band can pull a mark far out, and the centre too.", "Densities of states are of both spins, and are converged to about 5%, except beside narrow peaks and in dips. Those at the Fermi level are averaged over about 0.1 eV, so beside a steep edge they take in its tail.", "The rest of the states lies in shells that aren't named, such as most elements' outer s, or in no orbital, as between the atoms. Most metals' empty p shells aren't projected on, so their neighbours' counts and shares take in part of that weight."], "values": {"filled_shells": {"Ti 3d": {"electrons_per_atom": 2.9, "centre_eV": -3.63, "lower_mark_eV": -8.5, "upper_mark_eV": -0.8}, "Nb 4d": {"electrons_per_atom": 4.1, "centre_eV": -4.19, "lower_mark_eV": -9.4, "upper_mark_eV": -0.9}, "Al 3p": {"electrons_per_atom": 1.4, "centre_eV": -8.78, "lower_mark_eV": -13.9, "upper_mark_eV": -3.4}, "B 2p": {"electrons_per_atom": 2.6, "centre_eV": -5.86, "lower_mark_eV": -10.7, "upper_mark_eV": -2.7}}, "states_at_the_fermi_level_per_eV_per_atom": 0.21, "mean_states_per_eV_per_atom_in_ranges_from_the_fermi_level": {"−1.5 to 0 eV": 0.15, "−0.3 to 0 eV": 0.21, "0 to 0.3 eV": 0.23, "0 to 1.5 eV": 0.32}, "shares_at_the_fermi_level_percent": {"Nb 4d": 49, "Ti 3d": 23, "B 2p": 22, "Al 3p": 1, "the rest": 5}, "states_at_the_fermi_level_per_eV_per_atom_of_its_element": {"Ti 3d": 0.59, "Nb 4d": 0.62, "Al 3p": 0.023, "B 2p": 0.071}}, "structure": {"cell": {"a": 3.032, "c": 13.386}, "sites": [["Ti", "1a", 0, 0, 0], ["Nb", "2e", 0, 0, 0.2445], ["Al", "1b", 0, 0, 0.5], ["B", "4h", "1/3", "2/3", 0.119], ["B", "4h", "1/3", "2/3", 0.3791]], "relaxed_in": "r²SCAN", "starting_structure": "a calculated one, made by putting other elements into a structure from the Materials Project or the Crystallography Open Database and relaxing it with the learned potential PET-OMat"}, "ground_state": {"method": "r²SCAN", "program": "our DFT code", "energy_above_hull_meV_per_atom": 23, "magnetic_order": "none"}, "notes_on_the_results": {"notes": ["Within 1.5 eV of the Fermi level the density of states, per eV and atom and averaged over about 0.1 eV, is highest (0.42) at +1.05 eV. Within 1.5 eV of the Fermi level it is lowest (0.085) at −0.75 eV."]}, "run_times": {"this_property": ["Our DFT code, r²SCAN single point with density of states (12 atoms, 507 k-points, 3,125-point k-mesh for the density of states): 9 s on 16 vCPUs (AMD EPYC)."]}}